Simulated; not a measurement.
{"material": "amorphous Si₆₇N₁₇H₁₆ at 2.361 g/cm³", "nominal_atomic_percent": {"H": 16.0, "N": 17.0, "Si": 67.0}, "how_its_cells_were_made": "Learned potentials (NEPs) cooled 6 melts of about 115 atoms (starting temperature 2900 to 3200 K) at 6.4 to 400 K/ps, at the stated density. Of several coolings of each, the amorphous one of lowest energy was annealed by the learned potential PET-MAD. The amorphous ones were 6 from NEP89. VASP, in r²SCAN+rVV10 without spin, then relaxed each glass's atoms at 0 K. Springs hindered gas molecules from forming while it was hot. The density is an input. So fast a quench leaves far more dangling bonds than a real film has, and the composition may really crystallise or unmix.", "cells": 6, "density": {"method": "It's an input.", "g_per_cm3": 2.36}, "pressure": {"method": "The static pressure at that density, in r²SCAN+rVV10 by our DFT code.", "known_error": "It was within 1.5 GPa of VASP's in 19 films. It depends on the quench, and isn't a prediction of a deposited film's stress.", "gpa": 1.5}, "thermal_conductivity": {"method": "Calculated by the harmonic theory of Allen and Feldman, in r²SCAN+rVV10 without spin, by our plane-wave PAW DFT code. That relaxed each cell's atoms again at its volume, to 0.003 eV/Å, and found its force constants by perturbation theory, at 500 eV and the k-point (¼, ¼, ¼). They were interpolated to 4×4×4 wavevectors, with the long-ranged forces of the Born charges. Those forces are left out in cell 6, where the filled and empty levels at that k-point, which may be a defect's, lie within 0.5 eV, and the levels there are smeared by 0.05 eV. A mode's diffusivity sums its couplings to the others by the heat flux, and we gave that sum's delta function a Gaussian's standard deviation of 1.2 meV, which is four spacings of the lower half of the modes. The modes have Bose–Einstein statistics, and the structure is frozen at every temperature. Anharmonicity, the long free paths of sound waves, any electrons' heat and a film's interfaces are left out.", "known_error": "It failed its check, and can read far too low. For 17 films of silicon nitride, silicon and carbon at room temperature, it gave a median 0.7 of the measured value, and 0.4 to 1.0 for eight in ten. It told them apart no better than one constant does. Hydrogenated silicon came out at a third of the measured value, and a bulk diamond-like carbon at under a tenth. Three carbon films read 0.8 to 1.5 at room temperature, and 0.4 to 0.9 at 100 K.", "numerical_tests": "In tests on ten networks' cells, more k-points moved the value at 300 K by 1% or less, and the Born charges' forces by up to 3%. Twice the atoms raised silicon's by 11%. VASP's force constants, with our own sum, agreed within about 1% in one cell.", "cautions": ["Some of these results are doubtful; see the notes after them."], "at_300_k_w_per_m_k": 0.698, "its_standard_error_over_the_cells": 0.01, "by_cell_at_300_k_w_per_m_k": {"1": 0.702, "2": 0.688, "3": 0.707, "4": 0.751, "5": 0.669, "6": 0.669}, "thermal_diffusivity_at_300_k_mm2_per_s": 0.386, "by_temperature_w_per_m_k": {"100 K": 0.394, "150 K": 0.531, "200 K": 0.613, "250 K": 0.664, "300 K": 0.698, "400 K": 0.737, "500 K": 0.757, "600 K": 0.77}, "notes_on_the_results": {"cautions": ["In cells 1, 2, 3, 4 and 5, halving or doubling the Gaussian changes the value at 100 K by 13 to 17%."]}}, "minimum_thermal_conductivity": {"method": "Cahill and Pohl's formula, for comparison, with the speeds of sound from Voigt's averages of VASP's r²SCAN+rVV10 elastic constants. For those a learned potential proposed how the ions follow a strain.", "known_error": "For 17 films, the value at 300 K was a median 0.75 of the measured one, and 0.55 to 1.5 for eight in ten. It told them apart no better than one constant does.", "longitudinal_and_transverse_speeds_km_per_s": [7.75, 4.46], "at_300_k_w_per_m_k": 1.2, "at_high_temperature_w_per_m_k": 1.5}, "thermodynamics": {"method": "Our harmonic sums over the same r²SCAN+rVV10 modes of our DFT code, at constant volume.", "known_error": "They weren't checked against measurements. They leave out anharmonicity, expansion, the glass transition and the configurational entropy.", "heat_capacity_j_per_g_k": {"100 K": 0.271, "150 K": 0.44, "200 K": 0.578, "250 K": 0.685, "300 K": 0.766, "400 K": 0.879, "500 K": 0.949, "600 K": 0.996}, "vibrational_entropy_at_300_k_j_per_k_and_mole_of_atoms": 15.2, "zero_point_energy_mev_per_atom": 100.0}, "vibrations": {"method": "Our sums over the same harmonic r²SCAN+rVV10 modes and Allen–Feldman diffusivities of our DFT code, with the cells pooled. A participation ratio is 1 where all atoms share a mode's energy equally.", "known_error": "They weren't checked against measurements. In four cells of various glasses, VASP's wavenumbers agreed within about 5 cm⁻¹ (root mean square). So small a cell describes the lowest band poorly, and overstates a localised mode's participation ratio.", "columns": ["per cent of the modes", "their mean diffusivity in mm²/s", "per cent of the conductivity at 300 K", "their mean participation ratio at Γ", "per cent of the infrared intensity at Γ, by the Born charges of cells 1, 2, 3, 4 and 5"], "by_wavenumber_per_cm": {"0 to 200": [20.7, 0.701, 55.5, 0.41, 1.2], "200 to 400": [26.3, 0.394, 34.7, 0.4, 4.8], "400 to 600": [25.6, 0.126, 8.6, 0.25, 8.5], "600 to 800": [9.3, 0.036, 0.6, 0.07, 22.7], "800 to 1000": [10.4, 0.053, 0.6, 0.09, 46.0], "1000 to 1200": [2.2, 0.021, 0.0, 0.04, 5.4], "1200 to 1400": [0.1, 0.0, 0.0, 0.02, 0.2], "1800 to 2000": [0.1, 0.001, 0.0, 0.01, 0.5], "2000 to 2200": [2.9, 0.002, 0.0, 0.01, 6.9], "2200 to 2400": [1.7, 0.001, 0.0, 0.01, 3.1], "3200 to 3400": [0.1, 0.0, 0.0, 0.01, 0.2], "3400 to 3600": [0.4, 0.0, 0.0, 0.01, 0.6]}}, "dielectric_response": {"method": "Perturbation theory in r²SCAN+rVV10 by our DFT code, on a shifted 2×2×2 mesh, with the ions' part from the harmonic modes at Γ. One soft mode can dominate that part in a cell, so these are medians over cells 1, 2, 3, 4 and 5.", "known_error": "These weren't checked against measurements, and defect levels in a quenched cell's gap can inflate them. In 16 cells the electronic constant was a median 7% above that of a method in VASP, and the static one 11%. In cell 4, the program warned that the k-points may be too few for this response.", "electronic_dielectric_constant": 12.9, "static_dielectric_constant": 15.6, "mean_born_charges_e": {"H": -0.54, "N": -3.19, "Si": 0.95}}, "run_times": ["r²SCAN+rVV10 relaxation, perturbation theory with a field and Allen–Feldman sums in our DFT code, 5 runs (115 atoms): 623 to 2,013 s each on 16 vCPUs (AMD EPYC).", "r²SCAN+rVV10 relaxation, perturbation theory and Allen–Feldman sums in our DFT code (115 atoms): 1,689 s on 16 vCPUs (AMD EPYC)."]}